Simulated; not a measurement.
{"formula": "Na2MnGeBr6", "space_group": "R3", "property": "magnetic ground state among collinear orders", "method": {"name": "r²SCAN+U+rVV10 (U = 1.7 eV on Mn)", "program": "dft", "known_error": "On oxides and halides with a U in our tests, it told rightly whether a magnet has a net moment or is an antiferromagnet in 158 of 184, missed measured ordered moments by 0.3 μB on average, and gave an order to 10 of 11 that really have none. Its competing phases and elements may have used any of our builds. Put on one zero, their energies agreed within 0.13 meV per atom in nine of ten, but about one magnetic run in fifty ended in another state."}, "notes": ["The moments are spins alone, and a site's is that within a sphere whose radius is about 0.4 of its atom's shortest bond.", "In our tests on five chlorides and bromides, the gap in r²SCAN with a U was up to 1.5 eV too narrow."], "caution": "Some of these results are doubtful; see the notes after them.", "values": {"magnetic_order": "antiferromagnetic", "kind_of_order_is_decided_in_this_method": true, "net_moment_μB_per_formula_unit": 0.0, "site_moments_μB": {"Mn": [4.53, -4.53]}, "list_of_orders": [{"order": "the ground state's order (spins opposed in 2/3 of the Mn–Mn pairs at 7.11 Å and 1/3 at 7.55 Å)", "energy_meV_per_magnetic_atom": -2.5}, {"order": "spins opposed in none of the Mn–Mn pairs at 7.11 Å and all at 7.55 Å", "energy_meV_per_magnetic_atom": -2.2}, {"order": "spins opposed in 2/3 of the Mn–Mn pairs at 7.11 Å and 2/3 at 7.55 Å", "energy_meV_per_magnetic_atom": -0.6}, {"order": "parallel spins", "energy_meV_per_magnetic_atom": 0}]}, "structure": {"cell": {"a": 7.108, "c": 19.017}, "sites": [["Na", "3a", 0, 0, 0], ["Na", "3a", 0, 0, 0.4957], ["Mn", "3a", 0, 0, 0.6951], ["Ge", "3a", 0, 0, 0.1967], ["Br", "9b", 0.0008, 0.3679, 0.434], ["Br", "9b", 0.0439, 0.6957, 0.2708]], "relaxed_in": "r²SCAN+U+rVV10 (U = 1.7 eV on Mn)", "starting_structure": "a calculated one from the Alexandria database"}, "ground_state": {"method": "r²SCAN+U+rVV10", "program": "dft", "energy_above_hull_meV_per_atom": 39}, "notes_on_the_results": {"notes": ["By their coarse meshes of k-points, the list's energies can be several meV off.", "Spins are opposed in 2/3 of the Mn–Mn pairs at 7.11 Å and in 1/3 at 7.55 Å. The spins form alternating (101) layers, 5.9 Å apart. With its spins parallel, the net moment is 5.00 μB per formula unit, which counts the spin outside the spheres too.", "This is the lowest state found from four collinear starts. The list's distances and energies, per Mn, are from rougher runs with fewer k-points, on the structure relaxed from parallel spins. With the full k-points, and relaxed only where that promised a gain, this state lies 2.5 meV per Mn below parallel spins. Relaxing this order promised next to no gain, so its structure is the one to which the parallel start relaxed."]}}